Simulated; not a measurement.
{"formula": "SbPoBr", "space_group": "P3m1", "property": "spin–orbit splittings at the band edges", "method": {"name": "r²SCAN with spin–orbit coupling", "program": "dft", "known_error": "In our tests on 11 semiconductors with no atom heavier than tellurium, r²SCAN's split-off energies were typically 5% under the measured ones (in Carrier and Wei, arXiv:cond-mat/0403409), while its gaps are usually too narrow, and its spin splittings have had only one test against measurement (Sakano et al., arXiv:1205.3005)."}, "notes": ["The bands, and so the gap, were made self-consistent with spin–orbit coupling, with no atom moved.", "The remaining notes are on the crystal's structure and ground state.", "Nearly all the compounds of Po from which the hull is built are copies of like elements' compounds, so a missing competing phase is likelier than usual.", "Without spin–orbit coupling, the gap in r²SCAN+rVV10 of a compound of Pb, Bi or Po can be far wider than the real one, as it is in PbTe and Bi₂Te₃.", "With spin–orbit coupling a gap in r²SCAN+rVV10 is usually too narrow, so it needn't be nearer the real one than the gap without."], "structure": {"cell": {"a": 4.251, "c": 6.468}, "sites": [["Sb", "1a", 0, 0, 0], ["Po", "1b", "1/3", "2/3", 0.2742], ["Br", "1c", "2/3", "1/3", 0.7044]], "relaxed_in": "r²SCAN+rVV10", "starting_structure": "a guess, made by putting other elements into another crystal's structure, with its cell estimated from like compounds, by learned potentials and a fit to DFT's volumes"}, "values": {"r²SCAN_gap_without_the_coupling_eV": 0.45, "r²SCAN_gap_with_the_coupling_eV": 0.0}, "ground_state": {"method": "r²SCAN+rVV10", "program": "dft", "energy_above_hull_meV_per_atom": 0, "magnetic_order": "none"}, "notes_on_the_results": {"notes": ["With the coupling any gap is under 0.05 eV in this functional, so there are no band edges to tell of."]}, "run_times": {"this_property": ["r²SCAN single point, 2 runs (3 atoms): 6 s (108 k-points) and 13 s (450 k-points) on 4 vCPUs (Intel Xeon).", "r²SCAN single point with band energies, 2 runs (3 atoms, 288 k-points): 10 s (bands at 15 k-points) and 35 s (bands at 192 k-points) on 4 vCPUs (Intel Xeon).", "r²SCAN+SOC single point with band energies (3 atoms, 240 k-points, with a search for the band edges over many further k-points): 43 s on 16 vCPUs (Intel Xeon).", "Together these used 16 vCPU-minutes."]}}